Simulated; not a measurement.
{"what": "The passage of one Sr atom through monolayer 1T-ZrS₂ with one S vacancy in the upper face.", "series": ["Metals through monolayer 1T-ZrS₂ with one S vacancy in the upper face (the metal changes)", "Sr through openings in monolayer 1T-ZrS₂ (the opening changes)", "Sr through sheets with one chalcogen vacancy in the upper face (the sheet changes)"], "method": "Plane-wave PAW DFT in our DFT code, with a smooth cutoff about 330 eV, Gaussian smearing of 0.01 eV, a dipole correction and a search for lower electronic states at each minimum and top. Structures, and every value that names no other method, are from r²SCAN+rVV10 on Γ alone, at its own lattice constant. The values of HSE06+rVV10, rev-vdW-DF2, RPBE are single points at those structures, and not their own minima or saddles. HSE06's rVV10 has our DFT code's own fitted damping. RPBE has no dispersion. Each value under energies includes the change that r²SCAN+rVV10 gave on a Γ-centred 3×3 k-mesh. The periodic cell is neutral, with one guest, and the sheet free-standing, with no substrate, metal film or field. Energies are static, with no zero-point or thermal terms, and with collinear spin and no spin–orbit coupling.", "search": "The learned potential PET-MAD-S 1.6 proposed the structures: it dropped the atom on up to ten spots of each face (or of one, where they're alike) and put it at 16 random places in the sheet, all within 2.7 Å of the defect's middle, and relaxed 15 ways through, of which 1 had its minima relaxed in DFT. The minima and tops given here were then relaxed in r²SCAN+rVV10, with every atom free and the cell fixed, the tops by a climbing elastic band. The atom was also dropped into the widest channel in r²SCAN+rVV10 itself. The path is the lowest over all those hops, which may be joined through copies by symmetry. Hops that looked far lower than the highest weren't climbed. No path was tried on which the atom stays behind in place of one of the sheet's, so a lower route may exist.", "lab_check": "The barriers are unchecked, as we found no measured one for a metal's passage through a known opening. Against related measurements, mostly on supported sheets or bulk crystals, r²SCAN+rVV10 missed two of our marks. Taking a top under the free atom's energy plus 0.3 eV as passable, it gave 4 of 5 reported outcomes (3 of them inferred with DFT's help), but not the only one that was blocked, Au at bilayer silica. For K on graphene it gave a binding 46% (0.46 eV) stronger, and a height just over 7% lower, than those on graphite, against marks of 25% and 7%. It met our marks on 6 bond lengths in graphene's holes (1.2% off on average; 4 are EXAFS fits of N-doped carbon powders) and on adatoms' sites and magnetism (5 of 6 right, but not Co's site).", "known_errors": "The search can miss a lower path or minimum. A second one, with other random starts and twice the effort, moved 5 of 58 random cases' barriers by over 0.1 eV: one down by 0.4 eV (53%), and four up by 8 to 14%. Another learned potential led DFT to a barrier over 0.1 eV lower in 2 of 27 (by 4 to 5%), and to such a deeper minimum in 1 of 28 (by 7% of its binding). Cells about twice as large moved 10 barriers by 0.05 eV on average (1.5% of their mean, but 45% of the smallest), and their binding energies by up to 7%, though the cases that depend most on the k-mesh weren't among them. In 4 cases VASP, on the same structures, differed by up to 0.02 eV in the barrier (at most 8%) and up to 0.13 eV in the binding energy (29% of that one).", "definitions": "A minimum counts if the guest has pulled none of the sheet's atoms from its place and lies within 3.5 Å of the defect's axis, or else only where no other was found. A landing is the lowest such one that an atom dropped from that side relaxed into, which can lie within the sheet, or at which the proposed paths stopped at over 1.9 Å from the middle on that side, if the way from there has the same top. A barrier is the path's top over that landing, so it leaves out the energy to get away again afterwards. The binding energy is the free atom's and the empty sheet's, less that of the deepest minimum that counts, which needn't lie on the path. A height is over the sheet's middle plane, as that lies about the atom. The solid metal is fcc Sr.", "empty_sheet": {"cell": "Zr16S31", "unstrained_lattice_constant_A": 3.678, "faces_are_alike": false, "widest_straight_channel_radius_to_the_nuclei_A": 2.06, "cell_moment_muB": {"r²SCAN+rVV10": 0.0, "HSE06+rVV10": 0.0, "rev-vdW-DF2": 0.0, "RPBE": 0.0}, "highest_filled_and_lowest_empty_level_from_the_upper_vacuum_eV": {"r²SCAN+rVV10": [-5.3, -5.15], "HSE06+rVV10": [-5.33, -5.0]}, "about": "This is the lowest form that was found from starts near the plain cut. One whose atoms have hopped to other sites could be lower.", "largest_move_as_the_opening_relaxed_A": 0.44}, "free_atom_moment_muB": {"r²SCAN+rVV10": 0.0, "HSE06+rVV10": 0.0, "rev-vdW-DF2": 0.0, "RPBE": 0.0}, "outcome": "In r²SCAN+rVV10 the cell's moment is 2 μB at the upper landing and 0 at the top, so the barrier assumes that the spin changes freely on the way.", "energies": {"barrier_from_above_eV": {"r²SCAN+rVV10": 3.64, "HSE06+rVV10": 3.44, "rev-vdW-DF2": 3.21, "RPBE": 3.27}, "barrier_from_below_eV": {"r²SCAN+rVV10": 3.76, "HSE06+rVV10": 3.44, "rev-vdW-DF2": 3.44, "RPBE": 3.5}, "binding_energy_eV": {"r²SCAN+rVV10": 3.82, "HSE06+rVV10": 3.48, "rev-vdW-DF2": 3.45, "RPBE": 3.03}, "top_over_the_free_atom_eV": {"r²SCAN+rVV10": 0.02, "HSE06+rVV10": 0.08, "rev-vdW-DF2": 0.04, "RPBE": 0.52}, "top_over_the_deepest_minimum_eV": {"r²SCAN+rVV10": 3.84, "HSE06+rVV10": 3.56, "rev-vdW-DF2": 3.49, "RPBE": 3.55}, "deepest_minimum_over_the_solid_metal_eV": {"r²SCAN+rVV10": -1.84}, "top_over_the_solid_metal_eV": {"r²SCAN+rVV10": 2.0}, "deepest_minimum_over_an_adatom_on_the_perfect_sheet_eV": {"r²SCAN+rVV10": 0.32, "HSE06+rVV10": 0.26, "rev-vdW-DF2": 0.34, "RPBE": 0.33}, "top_over_an_adatom_on_the_perfect_sheet_eV": {"r²SCAN+rVV10": 4.16, "HSE06+rVV10": 3.81, "rev-vdW-DF2": 3.83, "RPBE": 3.88}}, "agreement": {"barrier_from_above": "The 4 functionals span 0.43 eV (12% of r²SCAN+rVV10's value), and agree on the sign.", "binding_energy": "The 4 functionals span 0.79 eV (21% of r²SCAN+rVV10's value), and agree on the sign.", "top_over_the_free_atom": "The 4 functionals span 0.50 eV, and agree on the sign."}, "rates": {"about": "log₁₀ of the passages a second of an atom at the upper landing, by Arrhenius's law with an assumed, and not calculated, attempt frequency of 10¹³ per second. It leaves out getting away on the far side, and the atom's leaving by easier ways.", "at_100_C": {"r²SCAN+rVV10": -36.2, "HSE06+rVV10": -33.5, "rev-vdW-DF2": -30.4, "RPBE": -31.2, "spread_in_decades": 5.8}, "at_400_C": {"r²SCAN+rVV10": -14.3, "HSE06+rVV10": -12.8, "rev-vdW-DF2": -11.0, "RPBE": -11.5, "spread_in_decades": 3.2}}, "landing_from_above": {"height_A": 2.81, "nearest_neighbours_A": {"S": [2.89, 2.89], "Zr": [3.63, 3.64]}, "guest_hirshfeld_moment_muB": 0.01, "guest_bader_charge_e": 1.46, "largest_move_of_a_sheet_atom_A": 0.31, "cell_moment_muB": {"r²SCAN+rVV10": 2.0, "HSE06+rVV10": 2.0, "rev-vdW-DF2": 2.0, "RPBE": 2.0}, "about_the_moments": "On the finer k-mesh r²SCAN+rVV10 gives the cell 0.0 μB, so these moments, and the splitting of any levels, come partly from the coarser one.", "highest_filled_and_lowest_empty_level_from_the_upper_vacuum_eV": {"r²SCAN+rVV10": [-4.24, -4.14], "HSE06+rVV10": [-4.32, -4.02]}}, "landing_from_below": {"height_A": -3.17, "nearest_neighbours_A": {"S": [2.75, 2.75, 2.75]}, "guest_hirshfeld_moment_muB": 0.03, "guest_bader_charge_e": 1.57, "largest_move_of_a_sheet_atom_A": 0.14, "cell_moment_muB": {"r²SCAN+rVV10": 2.0, "HSE06+rVV10": 2.0, "rev-vdW-DF2": 2.0, "RPBE": 2.0}, "highest_filled_and_lowest_empty_level_from_the_upper_vacuum_eV": {"r²SCAN+rVV10": [-5.31, -5.17], "HSE06+rVV10": [-5.34, -5.01]}}, "deepest_minimum": {"height_A": 3.23, "nearest_neighbours_A": {"S": [2.73, 2.77, 2.8], "Zr": [3.78]}, "guest_hirshfeld_moment_muB": 0.03, "guest_bader_charge_e": 1.57, "sheet_bonds_opened": ["S–Zr from 2.61 to 4.67 Å"], "sheet_bonds_made": ["S–Zr from 4.64 to 2.68 Å"], "largest_move_of_a_sheet_atom_A": 3.4, "cell_moment_muB": {"r²SCAN+rVV10": 2.0, "HSE06+rVV10": 2.0, "rev-vdW-DF2": 2.0, "RPBE": 2.0}, "highest_filled_and_lowest_empty_level_from_the_upper_vacuum_eV": {"r²SCAN+rVV10": [-3.81, -3.68], "HSE06+rVV10": [-3.87, -3.53]}}, "top_of_the_path": {"height_A": 0.84, "nearest_neighbours_A": {"S": [2.67, 2.83, 2.89, 2.92, 2.99], "Zr": [3.04, 3.33, 3.45, 3.66]}, "guest_hirshfeld_moment_muB": 0.0, "guest_bader_charge_e": 1.42, "sheet_bonds_opened": ["S–Zr from 2.54 to 5.21 Å"], "sheet_bonds_made": ["S–Zr from 4.32 to 2.56 Å"], "largest_move_of_a_sheet_atom_A": 3.03, "cell_moment_muB": {"r²SCAN+rVV10": 0.0, "HSE06+rVV10": 0.0, "rev-vdW-DF2": 0.0, "RPBE": 0.0}, "highest_filled_and_lowest_empty_level_from_the_upper_vacuum_eV": {"r²SCAN+rVV10": [-5.03, -4.75], "HSE06+rVV10": [-5.09, -4.61]}, "energy_of_bending_the_sheet_alone_eV": 4.52}, "path": {"about": "From above to below, in r²SCAN+rVV10, without the finer mesh. Energies count from the landing from above, and the images' include the smearing's entropy.", "steps": [{"minimum_eV": 0.0, "height_A": 2.81, "nearest_neighbours_A": {"S": [2.89, 2.89], "Zr": [3.63, 3.64]}}, {"hop": "climbed", "top_eV": 3.46, "images_height_A": [2.81, 2.2, 3.23, 3.33, 2.83, 0.84, -2.44, -3.39, -3.17], "images_eV": [0.0, 0.73, -0.09, -0.01, 1.97, 3.46, 0.87, 0.17, -0.13], "images_cell_moment_muB": [2.0, 0.0, 2.0, 2.0, 2.0, 0.0, 0.0, 2.0, 2.0], "its_dips_relaxed": [{"minimum_eV": -0.18, "height_A": 3.23, "nearest_neighbours_A": {"S": [2.73, 2.77, 2.8], "Zr": [3.78]}}]}, {"minimum_eV": -0.13, "height_A": -3.17, "nearest_neighbours_A": {"S": [2.75, 2.75, 2.75]}}], "crosses_this_far_from_the_axis_A": 1.1}, "structures": {"about": "Cartesian positions in Å, from r²SCAN+rVV10, of the guest and of 24 of the sheet's atoms about its way.", "cell": [[14.714, 0.0, 0.0], [-7.357, 12.742, 0.0], [0.0, 0.0, 17.0]], "empty": ["Zr -2.12 1.22 -0.30", "S -1.79 -1.03 -1.42", "S -1.84 3.08 1.37", "S -3.85 2.22 -1.59", "Zr 1.88 -5.37 0.07", "Zr 0.00 -2.44 -0.30", "S 1.75 -3.13 1.37", "S 0.00 -4.44 -1.59", "Zr 2.12 1.22 -0.30", "S 3.59 0.05 1.37", "S 1.79 -1.03 -1.42", "Zr 0.00 4.25 0.01", "S 1.84 3.08 1.37", "S 0.00 2.06 -1.42", "Zr 3.68 -2.12 0.01", "S 3.68 -4.26 -1.41", "Zr 5.59 1.06 0.07", "S 5.53 -1.05 -1.41", "Zr 3.71 4.32 0.07", "S 3.85 2.22 -1.59", "S 1.85 5.32 -1.41", "S -3.59 0.05 1.37", "Zr -3.68 -2.12 0.01", "S -1.75 -3.13 1.37"], "landing_from_above": ["Sr 0.85 -0.50 2.50", "Zr -1.98 1.15 -0.36", "S -1.90 -1.05 -1.65", "S -1.75 3.00 1.37", "S -3.84 2.22 -1.46", "Zr 1.84 -5.36 0.10", "Zr -0.02 -2.27 -0.55", "S 1.71 -2.99 1.33", "S 0.00 -4.49 -1.53", "Zr 1.95 1.15 -0.55", "S 3.44 0.02 1.33", "S 1.91 -1.10 -1.70", "Zr 0.00 4.28 -0.04", "S 1.74 2.93 1.31", "S -0.04 2.17 -1.65", "Zr 3.73 -2.15 -0.11", "S 3.66 -4.31 -1.42", "Zr 5.56 1.09 0.11", "S 5.56 -1.01 -1.42", "Zr 3.70 4.26 0.15", "S 3.89 2.24 -1.52", "S 1.90 5.29 -1.39", "S -3.47 0.01 1.37", "Zr -3.71 -2.14 -0.04", "S -1.67 -2.97 1.31"], "landing_from_below": ["Sr 0.00 0.00 -3.23", "Zr -2.15 1.24 -0.16", "S -1.80 -1.04 -1.42", "S -1.82 3.12 1.41", "S -3.80 2.20 -1.57", "Zr 1.89 -5.39 0.06", "Zr 0.00 -2.48 -0.16", "S 1.79 -3.14 1.41", "S 0.00 -4.39 -1.57", "Zr 2.15 1.24 -0.16", "S 3.61 0.02 1.41", "S 1.80 -1.04 -1.42", "Zr 0.00 4.34 0.04", "S 1.82 3.12 1.41", "S 0.00 2.08 -1.42", "Zr 3.76 -2.17 0.04", "S 3.67 -4.25 -1.45", "Zr 5.61 1.06 0.06", "S 5.51 -1.05 -1.45", "Zr 3.72 4.33 0.06", "S 3.80 2.20 -1.57", "S 1.84 5.30 -1.45", "S -3.61 0.02 1.41", "Zr -3.76 -2.17 0.04", "S -1.79 -3.14 1.41"], "deepest_minimum": ["Sr 1.79 -1.10 3.14", "Zr -2.15 0.98 0.20", "S -1.85 -0.89 -1.47", "S -1.76 3.18 1.38", "S -3.64 2.12 -1.42", "Zr 1.84 -5.34 -0.13", "Zr -0.03 -2.11 -0.18", "S 1.85 -3.17 1.36", "S 0.00 -4.21 -1.55", "Zr 2.16 0.98 0.01", "S 3.80 -0.04 1.51", "S 1.83 -0.96 -1.54", "Zr -0.01 4.62 0.20", "S 1.78 3.14 1.29", "S 0.04 0.09 1.35", "Zr 3.75 -2.13 -0.20", "S 3.65 -4.23 -1.62", "Zr 5.59 1.12 -0.10", "S 5.54 -1.00 -1.58", "Zr 3.70 4.29 -0.09", "S 3.68 2.18 -1.54", "S 1.75 5.32 -1.45", "S -3.80 -0.04 1.55", "Zr -3.73 -2.13 -0.09", "S -1.81 -3.13 1.36"], "top_of_the_path": ["Sr 1.09 -0.37 0.44", "Zr -2.17 1.29 0.57", "S -1.50 -0.56 -1.06", "S -2.25 3.50 1.88", "S -3.57 2.09 -1.27", "Zr 1.82 -5.55 -0.47", "Zr 0.04 -2.69 -1.22", "S 1.66 -3.23 0.64", "S -0.08 -4.81 -2.27", "Zr 3.07 2.00 1.67", "S 3.77 -0.44 1.34", "S 1.93 -1.37 -2.14", "Zr 0.02 4.40 0.89", "S 2.20 4.24 2.30", "S 0.26 1.89 1.59", "Zr 3.75 -2.29 -0.62", "S 3.80 -4.52 -1.86", "Zr 5.40 0.92 -0.17", "S 5.62 -1.02 -1.82", "Zr 3.62 4.52 0.15", "S 3.13 2.11 -0.78", "S 1.54 5.15 -1.09", "S -3.84 -0.09 1.61", "Zr -3.64 -2.09 -0.11", "S -1.52 -3.18 0.79"]}, "run_times": ["relaxation with r²SCAN+rVV10 in our DFT code (3 atoms): 7 s on 8 vCPUs (AMD EPYC).", "starting structures, relaxed by the learned potential PET-MAD-S 1.6 (47 atoms): 32 s on 4 vCPUs (AMD EPYC).", "r²SCAN+rVV10 relaxations in our DFT code, with searches for lower electronic states, 24 runs (47 to 48 atoms): 45 to 352 s each on 16 vCPUs (AMD EPYC, AMD EPYC 9755, Intel Xeon).", "a search for resting places and paths, by the learned potential PET-MAD-S 1.6 (48 atoms): 532 s on 8 vCPUs (AMD EPYC).", "r²SCAN+rVV10 climbing elastic band in our DFT code, with a search for lower electronic states at its top (48 atoms): 890 s on 16 vCPUs (AMD EPYC).", "single points in our DFT code, with searches for lower electronic states, by r²SCAN+rVV10, rev-vdW-DF2, RPBE, 6 runs (1 to 48 atoms): 48 to 1,414 s each on 16 vCPUs (AMD EPYC, Intel Xeon).", "HSE06+rVV10 single point in our DFT code, started from r²SCAN+rVV10's, with searches for lower electronic states, 4 runs (48 atoms): 28 to 41 s each on one H100.", "single points in our DFT code, with searches for lower electronic states, by r²SCAN+rVV10 (47 atoms): 217 s on 16 vCPUs (AMD EPYC 9755).", "HSE06+rVV10 single point in our DFT code, started from r²SCAN+rVV10's, with searches for lower electronic states, 2 runs (1 to 47 atoms): 14 to 36 s each on one H200.", "r²SCAN+rVV10 relaxation of the solid metal in our DFT code (1 atoms): 120 s on 8 vCPUs (AMD EPYC)."]}